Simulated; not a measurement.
{"formula": "Ca2ScTaO6", "space_group": "P2_1/m", "property": "refractive index and optical absorption", "method": {"name": "r²SCAN by independent particles, moved to HSE06's gap, without excitons, local fields, phonons or spin–orbit coupling", "program": "dft", "known_error": "In our tests on 54 crystals with direct gaps over 1.2 eV, it missed the refractive index measured below the gap by 3% on average, while Abbe numbers were about a quarter too high, and absorption near the edge was often only half the measured."}, "notes": ["The onsets share the error of HSE06's gap. In our tests on 35 oxides of early transition metals to which it gave over 4 eV, HSE06's gap was always wider than the measured one, mostly an edge of absorption, by 1.0 eV on average.", "The remaining notes are on the crystal's structure and ground state.", "In a wide-gap oxide of Ti, V, Nb, Ta, Mo or W, the gap in r²SCAN is typically 0 to 15% below the measured edge of absorption, by our tests."], "caution": "Some of these results are doubtful; see the notes after them.", "values": {"refractive_index_at_long_wavelengths": 2.01, "electronic_permittivity": 4.03, "refractive_index_at_589_nm": 2.05, "refractive_index_at_589_nm_by_polarisation": {"along b": 2.03, "at 38° from c": 2.06, "at 38° from a": 2.06}, "birefringence_at_long_wavelengths": 0.022, "birefringence_at_589_nm": 0.025, "abbe_number": 35, "onset_of_direct_absorption_at_1_per_μm_eV": 5.12, "onset_above_band_gap_eV": 0.11, "onset_of_direct_absorption_at_10_per_μm_eV": 5.58, "direct_absorption_at_589_nm_per_μm": 0, "efficiency_of_an_ideal_solar_cell_0.5_μm_thick_by_direct_absorption_percent": 0.0}, "structure": {"cell": {"a": 5.5, "b": 7.823, "c": 5.678, "beta": 90.21}, "sites": [["Ca", "2e", 0.0137, 0.25, 0.4396], ["Ca", "2e", 0.4945, 0.25, 0.9561], ["Sc", "2a", 0, 0, 0], ["Ta", "2d", 0.5, 0, 0.5], ["O", "2e", 0.5955, 0.25, 0.5306], ["O", "2e", 0.9008, 0.25, 0.0382], ["O", "4f", 0.2103, 0.0503, 0.6904], ["O", "4f", 0.3115, 0.0505, 0.2121]], "relaxed_in": "r²SCAN", "starting_structure": "a calculated one from the Open Quantum Materials Database"}, "ground_state": {"method": "r²SCAN", "program": "dft", "energy_above_hull_meV_per_atom": 23, "magnetic_order": "none"}, "notes_on_the_results": {"notes": ["Every transition is moved up by 1.12 eV, which makes the least direct gap 5.07 eV, as in HSE06. The band gap in HSE06 is 5.01 eV, and without phonons nothing is absorbed between the two.", "The transition across r²SCAN's least direct gap, at Γ, is weak: its Kane energy 2|p|²/m is 0.27 eV, as a mean over polarisations. The first transition at that point whose mean Kane energy is 1 eV or more lies 0.58 eV higher.", "Some polarisation reaches 1 per μm at 5.10 eV, and at 5.23 eV all of them do, a spread of 0.13 eV. The first polarisation lies at 39° from a and the last along b, 90° apart.", "Up to 12 eV, the mean ε₂, smoothed by 0.1 eV, has peaks of 5.3 at 6.9 eV and 5.4 at 9.7 eV.", "Spin–orbit coupling, which is left out, narrows the least direct gap by 0.07 eV, and may move the onsets by as much.", "The remaining notes are on the crystal's structure and ground state.", "The crystal lies 23 meV per atom above another structure of this formula, one from the Materials Project in space group P2_1/c."]}, "run_times": {"this_property": ["HSE06 single point with band energies (20 atoms, 24 k-points, bands at 7 k-points): 16 s on 16 vCPUs (AMD EPYC).", "r²SCAN single point with independent-particle optics (20 atoms, 72 k-points, 36-point k-mesh for the optics, 176 bands, k·p interpolation between the k-points): 85 s on 4 vCPUs (AMD EPYC).", "r²SCAN single point with independent-particle optics (20 atoms, 72 k-points, 1 k-point for the optics, 73 empty bands): 32 s on 4 vCPUs (AMD EPYC).", "Together these used 12 vCPU-minutes."]}}